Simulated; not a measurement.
{"material": "amorphous Ge₁₄Se₅₆Te₃₀", "family": "selector and phase-change alloys", "design": {"base": "Se", "second": "Ge", "second_percent": 14, "third": "Te", "third_percent": 30, "fourth": null, "fourth_percent": 0}, "nominal_atomic_percent": {"Ge": 14.0, "Se": 56.0, "Te": 30.0}, "method": "One cell of this glass, which learned potentials quenched from the melt and DFT then relaxed. One cell's values scatter about the glass's. The melts were cooled under a load, which was chosen to bring six trial glasses near their measured densities. So fast a quench leaves more disorder than a real glass has, and the composition may really crystallise or unmix. VASP then calculated the cells in r²SCAN+rVV10 at one k-point, without spin. A cell counts as relaxed if no force is over 0.15 eV/Å. A learned potential proposes how the ions follow a strain or a field, and directions in which it slides are pinned. That can leave one cell's modulus a fifth too high. The moduli are Voigt's averages, an upper bound. Neighbours are counted within 0.4 Å of the sum of their covalent radii but not across four-membered rings, and their means are over the atoms. The mean bond length averages each kind of bond's median. The formation energy is from the elements' crystals and molecules, whose runs had their own cutoff and k-meshes, with no correction. The electrons' responses are plain r²SCAN's. The spectrum is of independent electrons on a finer mesh, with the empty bands raised by HSE06's shift. Tauc's line is fitted where α is 100,000 to 400,000 per cm. The index is at 1550 nm, from that spectrum alone. The index leaves out the defects' absorption, below the Tauc gap or under 0.25 eV in r²SCAN. A nearly gapless cell's index can be a fifth from the others'.", "check_against_measurements": {"summary": "Against measurements on chalcogenide films and glasses, this method's mean error, and its root-mean-square error in a change, were: density 3% low and 4% (32 cases, and 1 with no value); Young's modulus 14% low and 20% (32 cases); index 7% high and 11% (18 cases); dielectric constant κ 4% high and 24% (8 cases, and 2 with no value); Tauc gap 22% low and 29% (27 cases). Over amorphous materials of all sorts, they were 1% high and 2% for 50 bond lengths, and 1% high and 13% for 53 coordination numbers. Between like materials the Tauc gap did no better than predicting no change. There were too few cases to judge dielectric constant κ. No formation energy or thermal conductivity was compared.", "properties": {"density": {"bar": "met", "least_change_taken_as_resolved": "10%"}, "Young's modulus": {"bar": "missed, with an error in a change of 20%, against a bar of 13% and 44% for predicting no change", "least_change_taken_as_resolved": "22%"}, "refractive index": {"bar": "missed, with an error in a change of 11%, against a bar of 3.5% and 22% for predicting no change", "least_change_taken_as_resolved": "13%"}, "mean bond length": {"bar": "missed, with an error in a change of 2.7% among films, against a bar of 2% and 22% for predicting no change", "least_change_taken_as_resolved": "4%"}, "mean coordination number": {"bar": "missed, with an error in a change of 13% (15% among films), against a bar of 10% and 69% for predicting no change", "least_change_taken_as_resolved": "17%"}}, "failed": {"Tauc gap, between like materials": "an error in a change of 29%, against a bar of 9% and 24% for predicting no change"}}, "atoms_in_the_cell": {"Ge": 14, "Se": 56, "Te": 30}, "density_g_per_cm3": 4.69, "youngs_modulus_gpa": 14.466, "mean_coordination": 2.36, "mean_bond_length_angstrom": 2.499, "formation_energy_ev_per_atom": -0.036, "bulk_modulus_gpa": 12.799, "shear_modulus_gpa": 5.514, "failures": [], "structure_from_the_learned_potential": {"cubic_cell_side_angstrom": 14.797, "positions_angstrom": {"Ge": [[0.61, 8.358, 3.844], [12.223, 10.846, 13.633], [5.581, 10.474, 1.643], [10.572, 4.759, 6.811], [2.75, 4.2, 2.131], [10.75, 2.881, 0.957], [7.002, 11.552, 8.261], [2.304, 1.013, 6.742], [11.928, 7.655, 4.978], [4.093, 1.265, 3.824], [10.677, 7.742, 14.28], [8.082, 3.192, 8.756], [2.015, 10.824, 1.651], [11.122, 0.828, 3.225]], "Se": [[0.746, 5.496, 12.452], [8.328, 8.342, 2.888], [13.835, 6.571, 4.069], [5.214, 1.749, 12.688], [0.544, 1.972, 7.942], [10.147, 13.451, 3.3], [14.292, 14.05, 8.651], [7.19, 14.163, 0.79], [6.221, 10.868, 6.137], [12.534, 8.142, 7.237], [7.032, 1.091, 9.114], [1.095, 12.953, 2.371], [1.839, 1.563, 4.458], [0.745, 3.36, 1.123], [7.478, 9.588, 9.588], [10.619, 6.44, 1.477], [4.532, 2.568, 1.902], [0.67, 14.061, 0.372], [12.398, 11.885, 0.932], [12.417, 1.192, 1.247], [12.835, 8.527, 13.659], [2.61, 13.458, 6.41], [12.175, 4.788, 0.89], [9.9, 13.755, 11.081], [0.756, 10.23, 5.314], [3.733, 2.547, 11.009], [4.261, 13.784, 3.224], [2.856, 10.873, 14.26], [10.092, 6.144, 4.972], [5.402, 12.988, 9.33], [7.257, 6.52, 7.574], [6.357, 4.842, 8.987], [9.894, 10.922, 13.0], [14.381, 8.42, 10.437], [5.653, 1.749, 5.582], [4.213, 2.31, 7.368], [4.239, 10.377, 11.288], [8.982, 3.015, 6.558], [2.749, 7.316, 4.212], [0.396, 9.086, 1.599], [12.525, 0.804, 5.112], [9.935, 3.678, 10.159], [9.566, 2.611, 3.026], [9.264, 9.531, 0.041], [8.915, 12.885, 7.896], [12.436, 0.642, 9.197], [3.772, 10.373, 3.208], [7.525, 10.651, 3.034], [10.072, 6.496, 12.354], [12.847, 4.132, 7.009], [5.757, 8.52, 0.32], [3.217, 0.42, 10.146], [13.479, 11.952, 11.959], [3.446, 6.068, 0.848], [10.279, 5.712, 8.999], [5.487, 7.08, 6.166]], "Te": [[4.515, 4.298, 13.97], [13.308, 3.21, 4.72], [6.124, 7.092, 2.376], [1.114, 8.504, 8.427], [13.151, 11.37, 5.641], [3.212, 6.984, 9.509], [7.595, 6.205, 12.67], [4.484, 9.284, 7.092], [7.454, 4.501, 0.009], [1.833, 14.09, 12.004], [9.162, 2.325, 13.754], [3.222, 8.128, 12.047], [1.608, 3.152, 13.504], [9.91, 12.856, 0.822], [10.013, 11.255, 6.09], [2.969, 0.405, 14.298], [5.128, 12.337, 14.689], [7.599, 0.216, 11.429], [6.796, 13.778, 3.271], [11.369, 9.723, 3.584], [3.096, 12.194, 8.561], [10.333, 9.145, 7.982], [12.953, 1.596, 11.451], [0.629, 10.201, 11.961], [6.714, 10.445, 11.866], [2.248, 4.837, 4.595], [11.206, 14.763, 13.028], [1.852, 4.184, 8.619], [14.479, 4.73, 10.313], [13.515, 11.629, 8.407]]}}, "structure_relaxed_by_dft": {"cubic_cell_side_angstrom": 14.86, "positions_angstrom": {"Ge": [[0.692, 8.19, 3.781], [12.298, 10.937, 13.511], [5.699, 10.465, 1.584], [10.594, 4.837, 6.795], [2.93, 4.192, 2.467], [10.953, 2.938, 0.784], [6.724, 11.909, 8.18], [2.158, 1.003, 6.954], [12.059, 7.707, 5.111], [4.114, 1.123, 4.054], [10.792, 7.849, 14.249], [8.052, 3.281, 8.654], [2.143, 10.734, 1.654], [11.276, 0.863, 3.068]], "Se": [[0.957, 5.607, 12.824], [8.518, 8.414, 2.742], [13.877, 6.532, 4.121], [5.183, 1.812, 12.925], [0.357, 1.989, 8.091], [10.332, 13.54, 3.167], [14.002, 13.869, 8.052], [7.282, 14.189, 0.791], [5.746, 11.307, 6.115], [12.499, 8.327, 7.368], [7.088, 1.138, 9.074], [1.153, 12.769, 2.57], [1.841, 1.52, 4.62], [0.899, 3.446, 1.44], [7.306, 9.837, 9.293], [10.837, 6.561, 1.396], [4.677, 2.537, 2.222], [0.735, 14.126, 0.729], [12.582, 12.041, 0.709], [12.594, 1.229, 1.109], [12.962, 8.634, 13.618], [2.371, 13.507, 6.601], [12.358, 4.872, 0.78], [9.804, 13.855, 11.108], [0.76, 10.043, 5.302], [3.628, 2.622, 11.247], [4.329, 13.738, 3.31], [2.931, 10.894, 14.321], [10.149, 6.317, 4.996], [5.183, 13.228, 9.473], [7.322, 6.7, 7.684], [6.312, 4.897, 8.882], [9.967, 10.968, 12.979], [14.468, 8.404, 10.505], [5.56, 1.229, 5.981], [4.11, 2.162, 7.607], [4.267, 10.375, 11.309], [8.893, 3.222, 6.424], [2.764, 7.249, 4.532], [0.536, 8.944, 1.556], [12.647, 0.818, 4.986], [9.898, 3.728, 10.077], [9.737, 2.667, 2.835], [9.389, 9.63, 0.034], [8.727, 13.162, 7.769], [12.085, 0.263, 8.746], [3.919, 10.253, 3.174], [7.608, 10.637, 3.03], [10.156, 6.559, 12.361], [12.824, 4.084, 7.024], [5.881, 8.509, 0.247], [2.893, 0.491, 10.546], [13.472, 11.996, 11.712], [3.614, 6.083, 1.215], [10.345, 5.772, 8.998], [5.776, 7.396, 6.082]], "Te": [[4.664, 4.257, 14.309], [13.374, 3.247, 4.726], [6.311, 7.055, 2.262], [1.096, 8.288, 8.465], [13.427, 11.429, 5.165], [3.203, 6.852, 9.624], [7.692, 6.224, 12.769], [4.405, 9.384, 7.044], [7.707, 4.432, 14.849], [1.531, 14.377, 12.506], [9.351, 2.359, 13.669], [3.223, 8.161, 12.099], [1.784, 3.195, 13.897], [10.042, 12.994, 0.688], [9.746, 11.37, 6.24], [3.046, 0.433, 14.683], [5.227, 12.4, 14.756], [7.599, 0.358, 11.429], [6.887, 13.86, 3.294], [11.642, 9.823, 3.655], [2.896, 12.337, 8.796], [10.142, 9.244, 8.038], [13.031, 1.293, 10.819], [0.626, 10.353, 11.826], [6.763, 10.479, 11.717], [2.293, 4.763, 4.912], [11.4, 14.844, 12.798], [1.72, 4.11, 9.001], [14.551, 4.727, 10.858], [13.449, 11.418, 8.037]]}}, "run_times": ["melt and quench on a learned NEP in LAMMPS, and an anneal on PET-MAD-S 1.6, 6 runs (100 atoms): 1,180 to 1,539 s each on 4 vCPUs (AMD EPYC).", "r²SCAN+rVV10 relaxation in VASP, 6 runs (100 atoms): 1,132 to 3,291 s each on 16 vCPUs (AMD EPYC).", "r²SCAN response to a field in VASP, 4 runs (100 atoms): 2,222 to 3,519 s each on 16 vCPUs (AMD EPYC, Intel Xeon).", "r²SCAN+rVV10 force constants in VASP, 4 runs (100 atoms): 820 to 1,052 s each on 16 vCPUs (AMD EPYC, Intel Xeon).", "r²SCAN+rVV10 elastic constants in VASP, 6 runs (100 atoms): 869 to 1,839 s each on 16 vCPUs (AMD EPYC).", "HSE06 levels in VASP, 4 runs (100 atoms): 226 to 314 s each on 16 vCPUs (AMD EPYC).", "r²SCAN optical spectrum in VASP, 4 runs (100 atoms): 583 to 1,166 s each on 16 vCPUs (AMD EPYC)."]}